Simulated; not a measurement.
{"formula": "BaEu2Mn2O7", "space_group": "Cmcm", "property": "plasma frequency and Fermi velocity", "method": {"name": "r²SCAN+U (U = 1.7 eV on Mn)", "program": "The DFT code and BoltzTraP2 26.3.1", "known_error": "In our tests on 28 metals, its plasma frequencies missed the measured ones by 13% in the median and were mostly too high, most of all in the magnets Fe and FeSn, at 1.7 and 2.6 times the measured."}, "notes": ["BoltzTraP2 interpolated the bands from 5775 irreducible k-points. The sums over the Fermi surface are at 300 K, without spin–orbit coupling. The plasma frequency is Drude's, unscreened. All electrons are taken to have one mean free path λ, which isn't calculated. Correlations that make electrons heavier are left out.", "These figures depend on the U, and this method can leave a real Mott insulator metallic.", "These are the figures of the magnetic order that is given, and can change much with that order.", "The remaining notes are on the crystal's structure and ground state.", "r²SCAN can make the volume of a compound of divalent Eu 5% too small. It also binds trivalent Eu too weakly, by about 0.6 eV for each Eu atom beyond its usual error, in our test against measurement.", "r²SCAN+U can choose the wrong magnetic order, or give one to a crystal that really has none."], "caution": "Some of these results are doubtful; see the notes after them.", "values": {"plasma_frequency_eV": 1.41, "rms_fermi_velocity_1e5_m_per_s": 1.13, "resistivity_times_mean_free_path_1e-16_ohm_m2": 45.6, "lowest_plasma_frequency_eV": 0.86, "highest_plasma_frequency_eV": 1.63, "resistivity_times_mean_free_path_along_best_axis_1e-16_ohm_m2": 37.3, "resistivity_times_mean_free_path_along_worst_axis_1e-16_ohm_m2": 64.7, "spin_polarisation_of_current_percent": 100}, "structure": {"cell": {"a": 19.944, "b": 5.538, "c": 5.517}, "sites": [["Ba", "4c", 0, 0.2473, 0.25], ["Eu", "8g", 0.1835, 0.2361, 0.25], ["Mn", "8g", 0.1007, 0.7488, 0.25], ["O", "4c", 0, 0.7351, 0.25], ["O", "8e", 0.1021, 0, 0], ["O", "8e", 0.3891, 0, 0], ["O", "8g", 0.2027, 0.7857, 0.25]], "relaxed_in": "r²SCAN+U (U = 1.7 eV on Mn)", "starting_structure": "a calculated one from the Materials Project"}, "ground_state": {"method": "r²SCAN+U", "program": "dft", "energy_above_hull_meV_per_atom": 0, "magnetic_order": "ferromagnetic", "kind_of_order_is_decided_in_this_method": false}, "notes_on_the_results": {"notes": ["The plasma frequency is 1.63 eV along c, 1.61 along b and 0.86 along a, with a root mean square of 1.41.", "The resistivity times λ is 37.3 × 10⁻¹⁶ Ω m² along c, 42.6 along b and 64.7 along a, with a harmonic mean of 45.6.", "The mean plasma frequency is 1.41 eV for the majority spin and 0.00 eV for the minority spin, which add in squares. In these sums the two spins have 0.76 and 0.00 states per eV and atom. With one relaxation time, the current's spin polarisation is 100%, in favour of the majority spin.", "r²SCAN+U puts europium's filled 4f states too high, so the real crystal may be a semiconductor, with no Fermi surface.", "The remaining notes are on the crystal's structure and ground state.", "Its Eu has a moment of about 6 μB, which marks it as trivalent, or nearly so. The real trivalent ion has no moment in its ground state, since its orbital moment, which is left out here, cancels its spin. r²SCAN+U also puts its one empty majority-spin 4f level at or just above the Fermi level, which closes any real gap or makes it far too narrow.", "The magnetic order is undecided, since the lowest states are too close to rank with confidence.", "r²SCAN puts europium's filled 4f states too high, which often closes a gap, and then makes its magnetic order unreliable. In that functional the crystal's electrons nearly fill whole bands, so the real one may well be a semiconductor."]}, "run_times": {"this_property": ["r²SCAN+U single point with band energies, 44 runs (24 atoms, 320 k-points, spin-polarised): from 84 s (bands at 56 k-points) to 7.5 min (bands at 289 k-points) on 16 vCPUs, summing to 1.7 h.", "BoltzTraP2, band interpolation and Boltzmann transport, 5 runs (24 atoms, 14 bands): from 5 s (56 irreducible k-points) to 27 s (2,106 irreducible k-points) on 4 vCPUs (AMD EPYC), summing to 52 s.", "BoltzTraP2, band interpolation and Boltzmann transport (24 atoms, 14 bands, 5,775 irreducible k-points): 3.1 min on 32 vCPUs (AMD EPYC).", "Together these used 28 vCPU-hours."]}}